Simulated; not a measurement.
{"formula": "C12H9BrN2", "space_group": "P-1", "property": "orbital make-up of the electronic states", "method": {"name": "r²SCAN+rVV10, with Löwdin's projections of the states", "program": "our DFT code", "known_error": "In our tests on 61 crystals, our DFT code and VASP agreed within 0.05 eV on a centre and 1 point on a share nine times in ten, but another choice of orbitals often changes a share by 10 to 60% of itself, and typically moves a centre by 0.1 eV, or by 0.3 for an early metal's d and 0.7 for a metal's p."}, "notes": ["Our DFT code projects the states on free atoms' orbitals, made orthogonal by Löwdin's method, and our own script averages over energy, so counts and shares are approximate.", "A shell's centre is the mean energy of the middle 80% of its filled states, over all its element's atoms, and its marks are the means around their 10% and 90% points. Its count includes its share of the bonds, so a formally empty shell has one too.", "Energies are from the valence-band top, and states are counted down to −12 eV. A shell may have gaps between its marks, so its centre is a mean and needn't be a level. Weight in a distant band can pull a mark far out, and the centre too.", "The shares of the highest filled and the lowest empty state are means over any states that are degenerate with them. Those within 0.3 eV can differ, since a flatter band nearby can outweigh that state.", "The rest of the states lies in shells that aren't named, such as most elements' outer s, or in no orbital, as between the atoms.", "These states are calculated without spin–orbit coupling, which would split Br 4p."], "caution": "Some of these results are doubtful; see the notes after them.", "values": {"filled_shells": {"C 2p": {"electrons_per_atom": 2.7, "centre_eV": -5.1, "lower_mark_eV": -9.7, "upper_mark_eV": -1.2}, "H 1s": {"electrons_per_atom": 0.7, "centre_eV": -5.89, "lower_mark_eV": -9.8, "upper_mark_eV": -3.5}, "N 2p": {"electrons_per_atom": 3.4, "centre_eV": -5.53, "lower_mark_eV": -10.7, "upper_mark_eV": -1.2}, "Br 4p": {"electrons_per_atom": 5.7, "centre_eV": -0.18, "lower_mark_eV": -0.6, "upper_mark_eV": 0.0}}, "shares_within_0.3_eV_of_the_valence_band_top_percent": {"Br 4p": 86, "C 2p": 9, "N 2p": 3, "H 1s": 1, "the rest": 2}, "shares_within_0.3_eV_of_the_conduction_band_bottom_percent": {"C 2p": 60, "N 2p": 37, "Br 4p": 2, "the rest": 2}, "shares_of_the_highest_filled_state_percent": {"Br 4p": 81, "C 2p": 14, "N 2p": 3, "the rest": 1}, "shares_of_the_lowest_empty_state_percent": {"C 2p": 59, "N 2p": 37, "Br 4p": 2, "the rest": 2}}, "structure": {"cell": {"a": 5.605, "b": 7.591, "c": 12.115, "alpha": 74.08, "beta": 85.83, "gamma": 87.04}, "sites": [["C", "2i", 0.011, 0.2587, 0.2077], ["C", "2i", 0.0449, 0.7721, 0.9791], ["C", "2i", 0.0684, 0.2809, 0.3942], ["C", "2i", 0.0887, 0.2917, 0.0911], ["C", "2i", 0.0924, 0.7874, 0.3759], ["C", "2i", 0.13, 0.2961, 0.5844], ["C", "2i", 0.1532, 0.8093, 0.5667], ["C", "2i", 0.2096, 0.3314, 0.4712], ["C", "2i", 0.2054, 0.8373, 0.7474], ["C", "2i", 0.2306, 0.8404, 0.4489], ["C", "2i", 0.255, 0.8713, 0.9362], ["C", "2i", 0.3344, 0.9032, 0.8235], ["H", "2i", 0.0131, 0.2539, 0.9307], ["H", "2i", 0.1532, 0.8073, 0.2863], ["H", "2i", 0.2375, 0.3326, 0.6456], ["H", "2i", 0.2505, 0.3662, 0.0583], ["H", "2i", 0.2882, 0.3943, 0.2497], ["H", "2i", 0.3526, 0.9197, 0.9953], ["H", "2i", 0.3769, 0.3979, 0.4386], ["H", "2i", 0.3984, 0.9088, 0.4206], ["H", "2i", 0.4926, 0.9811, 0.7893], ["N", "2i", 0.1372, 0.3134, 0.2818], ["N", "2i", 0.2845, 0.8658, 0.6376], ["Br", "2i", 0.4575, 0.3987, 0.8152]], "relaxed_in": "r²SCAN+rVV10", "starting_structure": "a measured one from the Crystallography Open Database"}, "ground_state": {"method": "r²SCAN+rVV10", "program": "our DFT code", "energy_above_hull_meV_per_atom": 219, "magnetic_order": "none"}, "notes_on_the_results": {"notes": ["What a shell has below the lowest energy that is counted, as in the 2s bands of N, O and F, is left out, so its count can be short. That limit may run through a band here, so the marks and centres of N 2p may depend on it.", "The remaining notes are on the crystal's structure and ground state.", "Its volume ends 5% smaller than in the measured structure from which it began. The calculation leaves out thermal and zero-point expansion.", "In our tests on crystals of molecules, so narrow a gap in r²SCAN+rVV10 was typically 25 to 40% narrower than HSE06's, which may itself be too narrow."]}, "run_times": {"this_property": ["Our DFT code, r²SCAN+rVV10 single point with density of states (48 atoms, 60 k-points, 400-point k-mesh for the density of states): 1.8 min on 16 vCPUs (Intel Xeon)."]}}